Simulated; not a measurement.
{"formula": "Mg3CdO4", "space_group": "Pmmm", "property": "Seebeck coefficient against doping and temperature", "of": {"carriers": "holes"}, "method": {"name": "Boltzmann equation at a constant relaxation time, on r²SCAN's bands with spin–orbit coupling", "program": "The DFT code and BoltzTraP2 26.3.1", "known_error": "In our only tests with gaps over 1 eV in r²SCAN, on three oxides and TiCoSb, whose gaps reach 2.2 eV, it fell short of all 14 measured coefficients, typically by a third."}, "notes": ["BoltzTraP2 interpolated the bands from 331 k-points that symmetry leaves distinct, and misses further points near the edges by about 1 meV.", "Each mass is that of one parabolic band with as many holes and the same conductivity or Seebeck coefficient.", "The values without an axis are for grains of all orientations side by side.", "While one sign of carrier conducts, the coefficient depends on how the relaxation time changes with energy, and not on its length. The second set of values has scattering in proportion to the density of states, which in doped crystals missed measurements by more, nearly always falling short, and sometimes had the wrong sign.", "Doping only moves the Fermi level in the static crystal's bands, which is crude at 10²¹ per cm³. Phonon drag and polarons are left out, and whether the crystal can be so doped or so heated isn't calculated.", "The remaining notes are on the crystal's structure and ground state.", "The gap in r²SCAN is typically 20 to 30% too narrow, by our tests."], "caution": "Some of these results are doubtful; see the notes after them.", "structure": {"cell": {"a": 3.06, "b": 4.381, "c": 6.207}, "sites": [["Mg", "1a", 0, 0, 0], ["Mg", "2t", 0.5, 0.5, 0.2396], ["Cd", "1c", 0, 0, 0.5], ["O", "1e", 0, 0.5, 0], ["O", "1g", 0, 0.5, 0.5], ["O", "2s", 0.5, 0, 0.2234]], "relaxed_in": "r²SCAN", "starting_structure": "a calculated one from the Open Quantum Materials Database"}, "values": {"net_doping_per_cm3": [1e+18, 1e+19, 1e+20, 1e+21], "seebeck_coefficient_microvolt_per_K": {"300 K": [604, 406, 211, 58], "600 K": [681, 483, 286, 111], "900 K": [732, 533, 336, 154]}, "seebeck_coefficient_with_scattering_by_density_of_states_microvolt_per_K": {"300 K": [575, 377, 188, 39], "600 K": [649, 450, 254, 74], "900 K": [688, 490, 292, 103]}, "seebeck_coefficient_by_axis_microvolt_per_K": {"a": {"300 K": [607, 409, 217, 60], "600 K": [686, 487, 291, 107], "900 K": [731, 532, 335, 147]}, "b": {"300 K": [605, 407, 213, 61], "600 K": [685, 487, 291, 117], "900 K": [738, 540, 343, 160]}, "c": {"300 K": [600, 401, 206, 51], "600 K": [671, 473, 276, 97], "900 K": [718, 520, 323, 140]}}, "conductivity_over_relaxation_time_1e18_per_ohm_m_s": {"300 K": [0.022, 0.22, 2.2, 22], "600 K": [0.022, 0.22, 2.2, 21], "900 K": [0.021, 0.21, 2.1, 20]}, "conductivity_over_relaxation_time_by_axis_1e18_per_ohm_m_s": {"a": {"300 K": [0.0039, 0.039, 0.39, 4.2], "600 K": [0.004, 0.04, 0.4, 4.1], "900 K": [0.0039, 0.039, 0.39, 3.8]}, "b": {"300 K": [0.04, 0.4, 4.0, 41], "600 K": [0.041, 0.41, 4.1, 41], "900 K": [0.041, 0.41, 4.1, 41]}, "c": {"300 K": [0.022, 0.22, 2.2, 19], "600 K": [0.02, 0.2, 2.0, 18], "900 K": [0.019, 0.19, 1.9, 17]}}, "fermi_level_below_the_valence_band_top_eV": {"300 K": [-0.12, -0.06, 0.01, 0.16], "600 K": [-0.29, -0.17, -0.04, 0.15], "900 K": [-0.48, -0.3, -0.11, 0.12]}, "conductivity_mass_in_electron_masses": {"300 K": [1.3, 1.3, 1.3, 1.3], "600 K": [1.3, 1.3, 1.3, 1.3], "900 K": [1.3, 1.3, 1.3, 1.4]}, "seebeck_mass_in_electron_masses": {"300 K": [2.3, 2.3, 2.3, 2.0], "600 K": [2.1, 2.1, 2.1, 2.0], "900 K": [2.1, 2.1, 2.1, 2.1]}, "highest_power_factor_over_relaxation_time_1e10_W_per_m_K2_s": {"300 K": 11, "600 K": 27, "900 K": 49}, "doping_at_that_power_factor_per_cm3": {"300 K": 2e+20, "600 K": 6e+20, "900 K": 1e+21}, "seebeck_coefficient_at_that_power_factor_microvolt_per_K": {"300 K": 153, "600 K": 140, "900 K": 154}, "gap_of_these_bands_eV": 2.57}, "ground_state": {"method": "r²SCAN", "program": "dft", "energy_above_hull_meV_per_atom": 83, "magnetic_order": "none"}, "notes_on_the_results": {"notes": ["The bands have a gap of 2.57 eV, against a gap of 2.57 eV without spin–orbit coupling.", "Within 0.3 eV of their top, the valence bands have maxima at the zone-boundary point k = (0, 0.5, 0.5) (one valley). Here k is in the reciprocal axes of the conventional cell. Valleys with a barrier of under 15 meV between them count as one.", "The highest power factor is sought among the dopings of 10¹⁷ to 10²¹ per cm³ that give the coefficient the carriers' own sign, and leave the Fermi level within 0.5 eV of the gap. At 900 K it is still rising at one of those limits.", "The remaining notes are on the crystal's structure and ground state.", "Another structure of this formula, one built by analogy with a form of Ca₃CdO₄, in space group Cmmm, lies 6 meV per atom below the crystal."]}, "run_times": {"this_property": ["r²SCAN+SOC single point with band energies, 3 runs (8 atoms, 108 k-points): from 9 s (bands at 90 k-points) to 11 s (bands at 177 k-points) on 16 vCPUs (Intel Xeon), summing to 29 s.", "BoltzTraP2, band interpolation and Boltzmann transport (8 atoms, 4 bands, 331 irreducible k-points): 7 s on 4 vCPUs (AMD EPYC).", "BoltzTraP2, band interpolation and search for valleys (8 atoms, 4 bands, 331 irreducible k-points): 4 s on 4 vCPUs (AMD EPYC).", "Together these used 8.5 vCPU-minutes."]}}